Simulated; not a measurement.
{"property": "binding of a point defect to a dislocation", "host": "GaAs", "host_structure": "zinc-blende", "dislocation": "90° Shockley partial", "burgers_vector": "1/6⟨112⟩, 2.31 Å long", "line": "⟨110⟩", "glide_plane": "{111}", "core": "Ga core", "form": "glide set, with the double-period reconstruction", "defect": "Ni in place of Ga", "series": ["Substitutes for Ga, and its vacancy, at the 90° Shockley partial (Ga core; double period) in GaAs, by defect", "Ni in place of Ga at the dislocations of GaAs, by dislocation"], "definition": "The defect's energy in the perfect crystal less that at its best place found at the core, each over the same cell without it, so that a positive value means attraction. The defect is defined by the atoms added and removed, and may take any shape. The main value has the Fermi level at the middle of each method's own gap, and on each side the charge that HSE06 makes stable there, among those found. The cores' own bands keep their filling.", "cell": "A periodic cell of 576 atoms, 16.0 Å long along the line, has two straight dislocations of opposite sign, joined by a ribbon of intrinsic stacking fault. Each lies 20 Å from the nearest other, and the cell was strained to cancel its mean stress, except along the line. The two cores are chemically unlike, and can carry opposite charges, which shifts each one's electrostatic potential. One dislocation takes the defect.", "method": "Plane-wave PAW DFT in our DFT code, at 0 K, with no vibrations or spin–orbit coupling. Every run has a cutoff of 330 eV (the middle of its fade, and below the program's default for many elements), with our DFT code's larger frozen core for As, and Gaussian smearing of 0.01 eV. r²SCAN relaxed the structures, at its own lattice. The values in HSE06 and a dielectric-dependent r²SCAN hybrid (8.6% exact exchange, which is 1/ε∞ in r²SCAN) are single points on those. Each supercell's energy follows our DFT code's search for lower electronic states, magnetic ones included. The reference is a perfect supercell of 576 atoms with the same length along the line. Forces are under 0.02 eV/Å, at the k-point (¼, ¼, ¼). Charged cells have Kumagai and Oba's correction, with r²SCAN's static permittivity (a mean of 13.7), and the two cells are aligned by the potential at the atoms farthest from the cores. A charge counts only where our own test finds its carriers bound to the defect, and not spread through the cell or along a core. A carrier that only a hybrid's own relaxation would trap is missed.", "search": "At the core the learned potential PET-OMat made 64 relaxations, from unlike sites and from random leaps. At each charge of the main search another learned potential relaxed 44 starts. DFT relaxed 23 structures: the lowest of those and some sites picked for their strain or bonding, and at other charges its own lowest and some with a bond opened, and some for their likeness to the crystal's best. The perfect crystal was searched likewise, with 4 in DFT.", "known_errors": "This kind of calculation missed its small check against measurements. In Si, r²SCAN binds neutral O 44% and neutral B 90% more strongly than measured, and neutral Au 53% more weakly, though measurements average over sites. A weaker check of sites, mostly against images of nitride alloys, passed with 9 of 10: in eight cases in GaN, AlN and diamond (four from one experiment) r²SCAN puts the solute on the observed side of the core, as its size alone would, and in GaN it picks the dislocation that gathers more Al, but not the one that gathers more Mg. Binding energies in other hosts, and the charge levels, are unchecked. In 15 repeats, a cell with 1.8 times the atoms changed r²SCAN's binding by 0.025 eV (3%) on average, and by up to 0.08 eV (20%) for a charged dopant in GaAs. In 5, a longer line changed it by 0.016 eV (1%) on average. In 29 random cases, two searches from different seeds, one twice as wide and neither with exchanges of atoms, gave main values within 0.05 eV in 25. For a vacancy and an interstitial in SiC they differed by 0.6 and 0.7 eV (19 and 66%). In 6 cases the energy at some charge differed by over 0.1 eV, so the other charges and the levels are less sure. On 67 bindings in 14 semiconductors, r²SCAN in VASP differed by 0.024 eV (2%) on average, and at most by 0.18 eV (43%), for Cu in InP. That leaves out five in which VASP ended in another spin state, and those in which it gave no value. In 58 tests of r²SCAN, PBEsol and RPBE on small cells, these settings gave forces within 0.5% of those at 600 eV with the default cores.", "charge": {"at_the_core": 0, "in_the_perfect_crystal": -1}, "binding_energy_eV": {"r²SCAN": 0.58, "HSE06": 0.57, "dielectric-dependent r²SCAN hybrid": 0.51}, "by_charge": {"+3": {"r²SCAN at the core": "3 As + 1 Ga at 2.31–2.50 Å, 0.0 μB, but not stable while the clean core is neutral, so the core itself may hold these carriers", "r²SCAN in the perfect crystal": "not calculated"}, "+2": {"r²SCAN at the core": "3 As + 1 Ga at 2.31–2.49 Å, 1.0 μB", "r²SCAN in the perfect crystal": "not calculated"}, "+1": {"r²SCAN at the core": "3 As + 1 Ga at 2.31–2.52 Å, 2.0 μB", "r²SCAN in the perfect crystal": "leaves holes in a band"}, "0": {"r²SCAN at the core": "3 As + 1 Ga at 2.31–2.46 Å, 1.0 μB", "r²SCAN in the perfect crystal": "4 As at 2.35 Å, 3.0 μB", "binding_eV": {"r²SCAN": 0.76, "HSE06": 1.15}}, "−1": {"r²SCAN at the core": "4 As at 2.31–2.36 Å, 2.0 μB, and metastable, as freeing carriers to a band gains 0.33 eV", "r²SCAN in the perfect crystal": "4 As at 2.35–2.37 Å, 2.0 μB"}, "−2": {"r²SCAN at the core": "not calculated", "r²SCAN in the perfect crystal": "4 As at 2.32–2.35 Å, 1.0 μB, and metastable, as freeing carriers to a band gains 0.08 eV"}}, "charge_levels": {"about": "Transitions between the charges that count, in eV above the perfect crystal's valence edge, so with no shallow, hydrogen-like ones. HSE06 has only the charges that r²SCAN makes stable in or near its gap, at the core or in the crystal. The core's are given only within the window in which the clean core stays neutral, as judged by the clean array's bands and by opening a bond to trap two carriers. Here it's narrowed by a deeper trap, which separate runs found by relaxing a guest's charged form without the guest.", "r²SCAN": {"in_the_perfect_crystal": {"0/−1": 0.29}, "window": [0.25, 0.82], "at_the_core": {"+2/0": 0.35}, "binding_eV_with_the_Fermi_level_at_the_window's_ends": [0.24]}, "HSE06": {"crystal's_gap": 1.36, "in_the_perfect_crystal": {"0/−1": 0.11, "−1/−2": 1.26}, "window": [0.48, 1.19], "at_the_core": {"+2/0": 0.59}, "binding_eV_with_the_Fermi_level_at_the_window's_ends": [0.06]}}, "by_place": {"about": "r²SCAN's binding at each unlike place that it relaxed, with the charge 0 there and in the perfect crystal.", "columns": ["x from the core's middle (Å)", "y", "the clean site's volume (% over the crystal's)", "nearest atoms", "binding (eV)"], "rows": [[2.8, 0.5, 3.8, "3 As + 1 Ga at 2.31–2.46 Å, with 1 μB, for 3 in the crystal", 0.76], [-2.9, 0.5, 2.7, "3 As + 1 Ga at 2.31–2.45 Å, with 1 μB, for 3 in the crystal", 0.74], [-0.6, 0.5, -0.3, "3 As + 1 Ga at 2.27–2.48 Å, with 1 μB, for 3 in the crystal", 0.63], [0.4, 0.5, 0.2, "3 As + 1 Ga at 2.27–2.49 Å, with 1 μB, for 3 in the crystal", 0.61], [-0.2, -2.7, 6.9, "4 As at 2.36–2.42 Å, with 1 μB, for 3 in the crystal", 0.22], [2.2, 3.8, -5.1, "4 As at 2.32–2.34 Å", 0.02], [9.3, -9.4, 0.1, "4 As at 2.35 Å", 0.02, "between the dislocations"]]}, "structures_in_r²SCAN": {"about": "Of the main states. Atoms are given in Å from the guest, with z along the line, and at the core y normal to {111}. The crystal's nearest neighbours are 2.45 Å apart. A Löwdin charge depends on its basis, and suits only a comparison of the two places.", "clean_core": {"period_ang": 8.02, "in_8.02_ang_of_line": {"rings_of_3_4_5_or_7_atoms": {"5": 4, "7": 8}, "atoms_without_their_four_usual_neighbours": {"Ga bonded to 3 As and 1 Ga": 4}}, "shortest_and_longest_bonds_ang": {"Ga–As": [2.4, 2.6], "Ga–Ga": [2.47, 2.47]}, "least_and_greatest_bond_angle_deg": [92, 136]}, "at_the_core": {"ang_from_the_core's_middle": 2.8, "side": "the extra half-plane's (compressed)", "clean_site's_Voronoi_volume_percent_over_the_crystal's": 3.8, "clean_site's_neighbours": {"As": 3, "Ga": 1}, "nearest_atoms": "3 As + 1 Ga at 2.31–2.46 Å", "ang_off_its_site": 0.18, "host_atoms_that_moved_over_0.3_bonds": 0, "Lowdin_charge_e": 0.7, "moment_added_to_the_cell_muB": 1.0, "guest's_Hirshfeld_moment_muB": 0.82, "atoms": ["Ni 0.00 0.00 0.00", "As 1.12 -0.86 1.83", "As 0.39 2.31 -0.12", "As 1.11 -0.82 -1.94", "Ga -2.03 0.17 1.37", "As -3.35 -0.85 -0.48", "Ga -0.61 3.30 1.85", "Ga 0.81 -3.31 1.83", "Ga -0.60 3.17 -2.17", "Ga 3.50 -0.11 1.83", "Ga 0.23 -0.13 3.96", "Ga 0.84 -3.27 -2.11", "Ga 3.49 -0.13 -2.12", "Ga 0.27 -0.15 -4.11", "Ga 2.69 3.14 -0.15", "As -2.87 2.45 1.81", "As -2.07 -0.91 3.62", "As -2.90 2.42 -2.26"]}, "in_the_perfect_crystal": {"nearest_atoms": "4 As at 2.35–2.37 Å", "ang_off_its_site": 0.1, "host_atoms_that_moved_over_0.3_bonds": 0, "Lowdin_charge_e": 0.81, "moment_added_to_the_cell_muB": 2.0, "guest's_Hirshfeld_moment_muB": 1.25, "charge_correction_eV": 0.05, "atoms": ["Ni 0.00 0.00 0.00", "As 1.12 -0.80 1.90", "As -0.07 2.36 -0.14", "As -2.25 -0.73 -0.14", "As 1.03 -0.73 -2.01", "Ga 0.00 0.00 3.91", "Ga -1.17 3.26 1.85", "Ga 3.42 0.00 1.94", "Ga -3.47 0.01 1.85", "Ga 2.21 3.26 -0.10", "Ga 1.14 -3.23 1.94", "Ga -2.34 -3.18 -0.10", "Ga 3.36 0.01 -2.08", "Ga 1.11 -3.18 -2.08", "Ga -0.03 0.01 -4.07", "Ga -3.50 0.01 -2.08", "Ga -1.19 3.29 -2.08"]}}, "run_times": ["r²SCAN relaxation of the host alone in the dipole's cell, with a search for lower electronic states, in our DFT code (576 atoms): 49 s on one H100.", "a search of a defect's sites and shapes, with the learned potential PET-OMat, 2 runs (576 atoms): 169 to 191 s each on 16 vCPUs (AMD EPYC).", "r²SCAN relaxation of the defect in the dipole's cell, with a search for lower electronic states, in our DFT code, 23 runs (576 atoms): 93 to 219 s each on one H100.", "relaxations with a learned potential, and not DFT, 8 runs (576 atoms): 4 to 14 s each on one shared H100.", "r²SCAN relaxation of the host after the guest has left, in the dipole's cell, with a search for lower electronic states, in our DFT code, 3 runs (576 atoms): 48 to 89 s each on one H100.", "HSE06 single point of the defect in the dipole's cell, with a search for lower electronic states, in our DFT code, 4 runs (576 atoms): 185 to 407 s each on one H100.", "HSE06 single point of the host alone in the dipole's cell, with a search for lower electronic states, in our DFT code (576 atoms): 87 s on one H200.", "r²SCAN relaxation of carriers that the clean core traps, in the dipole's cell, with a search for lower electronic states, in our DFT code, 2 runs (576 atoms): 49 to 93 s each on one H200.", "HSE06 single point of carriers that the clean core traps, in the dipole's cell, with a search for lower electronic states, in our DFT code (576 atoms): 87 s on one H200.", "dielectric-dependent r²SCAN hybrid single point of the defect in the dipole's cell, with a search for lower electronic states, in our DFT code (576 atoms): 186 s on one H100.", "dielectric-dependent r²SCAN hybrid single point of the host alone in the dipole's cell, with a search for lower electronic states, in our DFT code (576 atoms): 120 s on one H200.", "r²SCAN relaxation of the host alone in the perfect supercell, with a search for lower electronic states, in our DFT code (576 atoms): 41 s on one H100.", "r²SCAN relaxation of the defect in the perfect supercell, with a search for lower electronic states, in our DFT code, 4 runs (576 atoms): 97 to 126 s each on one H100.", "HSE06 single point of the defect in the perfect supercell, with a search for lower electronic states, in our DFT code, 3 runs (576 atoms): 352 to 444 s each on one H100.", "HSE06 single point of the host alone in the perfect supercell, with a search for lower electronic states, in our DFT code (576 atoms): 87 s on one H200.", "dielectric-dependent r²SCAN hybrid single point of the defect in the perfect supercell, with a search for lower electronic states, in our DFT code (576 atoms): 342 s on one H100.", "dielectric-dependent r²SCAN hybrid single point of the host alone in the perfect supercell, with a search for lower electronic states, in our DFT code (576 atoms): 114 s on one H200."]}